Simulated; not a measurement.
{"formula": "Ba2MgAl", "space_group": "Cmcm", "property": "relaxed structure and formation energy", "method": {"name": "r²SCAN", "program": "dft", "known_error": "On alloys and other crystals with few anions or none in our tests, it missed measured formation enthalpies by 0.05 eV per atom and volumes by 1.5% on average. Its competing phases and elements may have used one too. Put on one zero, their energies agreed within 0.13 meV per atom in nine of ten, but about one magnetic run in fifty ended in another state."}, "notes": ["A learned potential took the relaxation's first steps, and DFT finished it. No distortion of lower symmetry was looked for, except any that an order of spins or orbitals brings, so the crystal may be unstable against one.", "The hull is built from a list of measured and predicted phases of these elements, in the same method. Most of those were relaxed by a learned potential and then loosely by DFT, which in a few left the potential's cell as it was.", "The states at the Fermi level are averaged over about 0.1 eV.", "The formation energy is relative to bcc Ba, hcp Mg and fcc Al."], "caution": "Some of these results are doubtful; see the notes after them.", "structure": {"cell": {"a": 10.738, "b": 8.782, "c": 6.268}, "sites": [["Ba", "8g", 0.1717, 0.3587, 0.25], ["Mg", "4a", 0, 0, 0], ["Al", "4c", 0, 0.7225, 0.25]], "relaxed_in": "r²SCAN", "before_relaxation": {"source": "a calculated one from the Alexandria database", "space_group": "Cmcm", "cell": {"a": 10.789, "b": 8.742, "c": 6.249}, "sites": [["Ba", "8g", 0.173, 0.3589, 0.25], ["Mg", "4a", 0, 0, 0], ["Al", "4c", 0, 0.7178, 0.25]]}}, "values": {"formation_energy_eV_per_atom": -0.165, "energy_above_hull_meV_per_atom": 3, "cohesive_energy_eV_per_atom": 2.51, "band_gap_eV": 0.0, "states_at_fermi_level_per_eV_per_atom": 0.65, "unenhanced_sommerfeld_coefficient_mJ_per_K2_per_mol_of_atoms": 1.53, "density_g_per_cm3": 3.66, "volume_Å3_per_atom": 36.94, "magnetic_order": "ferromagnetic", "kind_of_order_is_decided_in_this_method": true, "net_moment_μB_per_formula_unit": 0.45, "dimensions_of_bonding": 3, "is_polar": false, "nearest_neighbours_Å": {"Mg–Al": 2.9, "Ba–Ba": 3.69}, "neighbours": {"Ba": "5 Ba (1 at 3.69, 2 at 4.00 and 2 at 4.04 Å), 4 Al (1 at 3.69, 2 at 3.71 and 1 at 3.72 Å) and 4 Mg (2 at 3.97 and 2 at 4.05 Å)", "Mg": "2 Al at 2.90 Å, 2 Mg at 3.13 Å and 8 Ba (4 at 3.97 and 4 at 4.05 Å) [icosahedron]", "Al": "2 Mg at 2.90 Å (65° apart) and 8 Ba (2 at 3.69, 4 at 3.71 and 2 at 3.72 Å)"}, "lowest_mixture_of_other_formulas": [{"formula": "Ba4Al5", "space_group": "P6_3/mmc", "share_of_atoms": 0.45, "formation_energy_eV_per_atom": -0.292, "structure_is_from": "the Materials Project"}, {"formula": "BaMg2", "space_group": "P6_3/mmc", "share_of_atoms": 0.375, "formation_energy_eV_per_atom": -0.097, "structure_is_from": "the Materials Project"}, {"formula": "Ba", "share_of_atoms": 0.175}], "energy_above_that_mixture_meV_per_atom": 3}, "notes_on_the_results": {"notes": ["Learned potentials relaxed some other structures of this formula and put them higher, and DFT didn't calculate them. The nearest is in space group Fm-3m, and is estimated to lie about 95 meV per atom higher.", "The relaxed crystal is itself among the listed phases, one from Alexandria.", "DFT often gives a metal weak moments that the real one lacks, so this one's may not be real."]}, "run_times": {"relaxation_and_ground_state": ["The learned potential PET-MAD, first guess at the structure, which DFT may not use (8 atoms): 12 s on 4 vCPUs (AMD EPYC).", "r²SCAN single point, 7 runs (8 atoms): from 12 s (120 k-points, light settings) to 83 s (120 k-points, spin-polarised, light settings) on 4 vCPUs (AMD EPYC), summing to 4.6 min.", "r²SCAN single point, 2 runs (16 atoms, 60 k-points, spin-polarised, light settings): 14 to 15 s each on 16 vCPUs (AMD EPYC).", "r²SCAN relaxation, 3 runs (8 atoms): from 17 s (288 k-points, 5 steps) to 40 s (288 k-points, spin-polarised, 4 steps) on 16 vCPUs (AMD EPYC), summing to 85 s.", "r²SCAN single point with band energies (8 atoms, 288 k-points, bands at 144 k-points, spin-polarised): 39 s on 16 vCPUs (AMD EPYC).", "Together these used 60 vCPU-minutes."]}}